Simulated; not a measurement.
{"formula": "CrV3S6", "space_group": "P1", "property": "band gap", "method": {"name": "HSE06, without phonons or spin–orbit coupling", "program": "dft", "known_error": "In our tests on 44 magnetic insulators of 3d metals, HSE06 missed the measured gap, mostly an edge of absorption, by 0.7 eV on average, and was usually too wide."}, "notes": ["HSE06 can open a false gap in a magnetic chalcogenide, pnictide or intermetallic compound of V, Cr, Fe, Co or Ni that is really a metal, or make a real gap far too wide: in one of our tests three times the measured one.", "Coordinates of k are in the reciprocal axes of the conventional cell.", "The remaining notes are on the crystal's structure and ground state.", "Without a U, r²SCAN can turn an insulating sulfide or selenide with moments into a metal, as r²SCAN did GaV₄S₈ in our tests, though most such metals had no gap in HSE06 either.", "r²SCAN can give a metal moments that are too large, or that the real one lacks, and can choose the wrong order."], "caution": "The crystal's structure or ground state is in some doubt; see the notes after the results.", "values": {"band_gap_eV": 0.8, "gap_type": "direct", "valence_top_at": "Γ", "conduction_bottom_at": "Γ", "least_direct_gap_eV": 0.8}, "structure": {"cell": {"a": 5.98, "b": 5.985, "c": 6.374, "alpha": 63.63, "beta": 63.61, "gamma": 61.96}, "sites": [["Cr", "1a", 0, 0, 0], ["V", "1a", 0.2956, 0.3117, 0.054], ["V", "1a", 0.4959, 0.5116, 0.5052], ["V", "1a", 0.8003, 0.8016, 0.5512], ["S", "1a", 0.0804, 0.7201, 0.7821], ["S", "1a", 0.2097, 0.5952, 0.2791], ["S", "1a", 0.3976, 0.0974, 0.7626], ["S", "1a", 0.5839, 0.9079, 0.2634], ["S", "1a", 0.7085, 0.4049, 0.8017], ["S", "1a", 0.8994, 0.2135, 0.3006]], "relaxed_in": "r²SCAN", "starting_structure": "a calculated one from the Alexandria database"}, "ground_state": {"method": "r²SCAN", "program": "dft", "energy_above_hull_meV_per_atom": 37, "band_gap_eV": 0.0, "magnetic_order": "ferromagnetic"}, "notes_on_the_results": {"notes": ["Both edges belong to the majority spin.", "The valence bands are as high at a point near k = (−0.02, 0.1, 0.02), to within 0.01 eV.", "The structure was relaxed as a metal's, since r²SCAN leaves it no gap.", "The remaining notes are on the crystal's structure and ground state.", "The crystal's relaxation began in space group R3 with 10 atoms in the primitive cell, and didn't keep that symmetry."]}, "run_times": {"this_property": ["HSE06 single point with band energies, 5 runs (10 atoms, 100 k-points, spin-polarised): from 96 s (bands at 18 k-points) to 3.1 min (bands at 7 k-points) on 16 vCPUs, summing to 10 min.", "PBEsol+U single point, 6 runs (10 atoms, 3×3×3 k-mesh, spin-polarised): 10 to 25 s each on 4 vCPUs (Intel Xeon), summing to 2.0 min.", "PBEsol+U search for the lowest filling of the orbitals (10 atoms, 3×3×3 k-mesh, spin-polarised, light settings): 59 s on 4 vCPUs (Intel Xeon).", "Together these used 2.9 vCPU-hours."]}}